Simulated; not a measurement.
{"formula": "BaAg2GeTe3Se", "space_group": "P1", "property": "electronic permittivity and Born charges", "method": {"name": "HSE06 perturbation theory, with the ions held, on the structure from r²SCAN+rVV10", "program": "dft", "known_error": "In our tests of HSE06 on 19 crystals without moments, the electronic permittivity was typically 2% from the measured one, and at worst 35% too low."}, "notes": ["The structure's stability wasn't tested in HSE06.", "The remaining notes are on the crystal's structure and ground state.", "The ground state's two gaps alone don't show whether spin–orbit coupling has inverted the bands.", "r²SCAN+rVV10 puts Cu's and Ag's filled d levels too high, so such a compound's gap is typically 0.6 to 1.1 eV too narrow, and can close."], "caution": "Some of these results are doubtful; see the notes after them.", "values": {"electronic_permittivity": null, "refractive_index": null, "principal_refractive_indices": null, "birefringence": null, "reflectance_below_the_gap": null, "electronic_polarisability_Å3_per_formula_unit": null, "electronic_permittivity_tensor": null, "born_charges_e": null}, "structure": {"cell": {"a": 6.825, "b": 6.756, "c": 6.933, "alpha": 111.45, "beta": 115.03, "gamma": 101.36}, "sites": [["Ag", "1a", 0, 0, 0], ["Ag", "1a", 0.3755, 0.3842, 0.0703], ["Ba", "1a", 0.1557, 0.6787, 0.5018], ["Ge", "1a", 0.675, 0.1543, 0.5048], ["Te", "1a", 0.0327, 0.5321, 0.8976], ["Te", "1a", 0.3056, 0.2029, 0.4971], ["Te", "1a", 0.6387, 0.13, 0.1082], ["Se", "1a", 0.7021, 0.8171, 0.5259]], "relaxed_in": "r²SCAN+rVV10", "starting_structure": "a calculated one from the Open Quantum Materials Database"}, "ground_state": {"method": "r²SCAN+rVV10", "program": "dft", "energy_above_hull_meV_per_atom": 30, "magnetic_order": "none"}, "notes_on_the_results": {"notes": ["The DFT code puts the error of ε∞ from its k-points at 0.27, or 3.0% of its mean, which is within the 5% that we allow.", "The numbers that follow are only as calculated, and are too unsure to count as results. In HSE06 the least direct gap is under our limit of 0.3 eV, below which the response to a field may not be converged.", "Electronic permittivity ε∞, with the ions held: principal values of 7.93, 8.74 and 9.94, with a mean of 8.87. Well below the gap and above the vibrations, the mean gives a refractive index of 2.978, and the birefringence is 0.336.", "Born charges in e, as means over directions, with their range over an element's sites: Ag +1.02 to +1.19, Ba +2.82, Ge +2.44, Te −1.81 to −1.75, Se −2.13.", "Where the gap without exact exchange is narrow or closed, as it is here, HSE06's electronic permittivity can be far off.", "Spin–orbit coupling may invert the bands, and these values, which leave it out, could then be far off."]}, "run_times": {"this_property": ["HSE06 single point (8 atoms, 48 k-points): 24 s on 16 vCPUs (AMD EPYC).", "HSE06 DFPT permittivity and Born charges with their ground state (8 atoms, 48 k-points, 8×8×8 k-mesh for the field's response in a reduced basis, 18-point k-mesh for the exact exchange in that response): 52 min on 32 vCPUs (Intel Xeon).", "Together these used 28 vCPU-hours."]}}